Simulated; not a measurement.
{"formula": "InGa2As3", "space_group": "Cc", "property": "point defect", "of": {"defect": "Mg on Ga's site", "site": ["Ga", "4a", 0.4992, 0.246, -0.0006]}, "method": {"name": "r²SCAN+rVV10 supercell at one k-point, searched from several starting structures in PBEsol, corrected for its size, and set against HSE06's band edges", "program": "VASP 6.6.1, with our DFT code for the band edges and the permittivity, and pydefect 0.10.1 for the correction", "known_error": "Twenty-four acceptors' levels were 0.26 eV from measured ones on average, and mostly too deep; formation energies were 0.5 eV off for Schottky and Frenkel pairs, nearly all in halides, and a like calculation of neutral oxygen vacancies was 0.8 eV off."}, "notes": ["Only the nearest neighbours are listed, so longer bonds may be left out."], "caution": "Some of these results are doubtful; see the notes after them.", "structure": {"cell": {"a": 7.085, "b": 12.295, "c": 7.073, "beta": 109.27}, "sites": [["In", "4a", 0, 0.086, 0], ["Ga", "4a", 0.0003, 0.417, -0.0001], ["Ga", "4a", 0.4992, 0.246, -0.0006], ["As", "4a", 0.364, 0.4071, 0.1102], ["As", "4a", 0.3675, 0.2399, 0.6302], ["As", "4a", 0.3918, 0.0817, 0.1321]], "relaxed_in": "r²SCAN+rVV10", "starting_structure": "a calculated one from the Alexandria database"}, "values": {"host_band_gap_eV": 1.01, "stable_charges": [0, -1], "transition_levels": [{"charges": "0/-1", "above_valence_band_eV": 0.02, "below_conduction_band_eV": 0.99, "kind": "shallow acceptor"}], "formation_energy_with_fermi_level_at_valence_band_top_eV": {"0": 0.91, "-1": 0.92}, "formation_energy_with_fermi_level_in_mid_gap_eV": 0.42, "growth_for_these_energies": {"favours_the_defect": "most", "chemical_potentials_from_elements_at_0_K_eV": {"Mg": -1.26, "Ga": -0.82}, "in_equilibrium_with": ["the phases into which the crystal would decompose, in its place", "solid GaAs from the Materials Project", "solid Mg₃As₂ from the Materials Project", "solid MgAs₄ from the Materials Project"]}}, "ground_state": {"method": "r²SCAN+rVV10", "program": "our DFT code", "energy_above_hull_meV_per_atom": 11, "magnetic_order": "none"}, "notes_on_the_results": {"notes": ["Charges from +1 to −1 were calculated, in a supercell of 48 atoms whose images lie 10.8 Å apart. There, at one mean-value k-point, away from Γ, VASP relaxed nine defect structures with PBEsol, and then, with r²SCAN+rVV10, the best at each charge that the defect held. A relaxation stops, often at its first step in the second functional, once it is predicted to gain under 4 meV more in the first or 8 meV in the second, and that gain is counted. One that runs out of steps may have up to 50 meV left. The size correction (after Kumagai and Oba) uses a static permittivity of 14.3 to 14.4 by axis. Of two sites it is on the one that is lowest at a charge of −1, by 0.07 eV in PBEsol. Its other charges were started only there, and on another site its levels may differ.", "Aligned by the mean electrostatic potential, HSE06's valence-band top lies 0.15 eV below r²SCAN+rVV10's, and its conduction-band bottom 0.23 eV above r²SCAN+rVV10's, whose gap is 0.63 eV with the supercell's settings. Unless it is said below, a deep level stays put while those edges move, so its depth changes by that edge's shift.", "The level (0/−1) is shallow: no deeper state of its hole was found by a search that began in PBEsol, and a hydrogen-like model with a calculated band mass of 0.29 free-electron masses binds it by roughly 0.019 eV.", "At a charge of −1, it has 4 As at 2.52 to 2.54 Å, where Ga had 4 As at 2.44 to 2.47 Å.", "These energies put the crystal 11 meV per atom above its competing phases of other formulas, which is within the functional's error, so it is taken as level with them, which narrows the chemical potentials' range or fixes them.", "With the Fermi level less than 0.08 eV below the conduction-band bottom its energy is below zero, so it would form until it had pushed the Fermi level back.", "The remaining notes are on the crystal's structure and ground state.", "At its size, the gap in r²SCAN+rVV10 is typically 20 to 40% too narrow, by our tests, and can be under half the real one."]}, "run_times": {"this_property": ["Our DFT code, r²SCAN single point, 2 runs (12 atoms): 11 s (36 k-points) and 29 s (135 k-points) on 4 vCPUs (AMD EPYC).", "Our DFT code, r²SCAN single point with band energies (12 atoms, 100 k-points, bands at 150 k-points): 32 s on 16 vCPUs (AMD EPYC).", "Our DFT code, r²SCAN single point with band energies, 2 runs (12 atoms): 19 s (4×4×4 k-mesh, bands at 4 k-points) and 25 s (100 k-points, bands at 5 k-points) on 4 vCPUs (AMD EPYC).", "Our DFT code, HSE06 single point with band energies (12 atoms, 4×4×4 k-mesh, bands at 2 k-points): 3.1 min on 16 vCPUs (AMD EPYC).", "Our DFT code, r²SCAN DFPT Γ-point phonons, permittivity and Born charges with their ground state (12 atoms, 135 k-points, further k-points of its own for the field's response): 3.8 min on 16 vCPUs (AMD EPYC).", "pydefect, finite-size charge corrections, 8 runs: 2 to 3 s each on 4 vCPUs, summing to 20 s.", "Its runs, timed or not, include those on the perfect crystal, and any on an element, but not those behind its hull of competing phases."]}}